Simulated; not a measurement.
{"formula": "NbVCu2Si4", "space_group": "P4mm", "property": "orbital make-up of the electronic states", "method": {"name": "r²SCAN, with Löwdin's projections of the states", "program": "our DFT code", "known_error": "In our tests on 61 crystals, our DFT code and VASP agreed within 0.05 eV on a centre and 1 point on a share nine times in ten, but another choice of orbitals often changes a share by 10 to 60% of itself, and typically moves a centre by 0.1 eV, or by 0.3 for an early metal's d and 0.7 for a metal's p."}, "notes": ["Our DFT code projects the states on free atoms' orbitals, made orthogonal by Löwdin's method, and our own script averages over energy, so counts and shares are approximate.", "A shell's centre is the mean energy of the middle 80% of its filled states, over all its element's atoms, and its marks are the means around their 10% and 90% points. Its count includes its share of the bonds, so a formally empty shell has one too.", "Energies are from the Fermi level, and states are counted down to −12 eV, or −17 for Nb 4d, V 3d and Si 3p. A shell may have gaps between its marks, so its centre is a mean and needn't be a level. Weight in a distant band can pull a mark far out, and the centre too.", "Densities of states are of both spins, and are converged to about 5%, except beside narrow peaks and in dips. Those at the Fermi level are averaged over about 0.1 eV, so beside a steep edge they take in its tail.", "The rest of the states lies in shells that aren't named, such as most elements' outer s, or in no orbital, as between the atoms. Most metals' empty p shells aren't projected on, so their neighbours' counts and shares take in part of that weight."], "structure": {"cell": {"a": 3.526, "c": 8.526}, "sites": [["Nb", "1a", 0, 0, 0], ["V", "1b", 0.5, 0.5, 0.4483], ["Cu", "2c", 0.5, 0, 0.7126], ["Si", "1a", 0, 0, 0.5232], ["Si", "1b", 0.5, 0.5, 0.9028], ["Si", "2c", 0.5, 0, 0.2328]], "relaxed_in": "r²SCAN", "starting_structure": "a calculated one from the Open Quantum Materials Database"}, "values": {"filled_shells": {"Nb 4d": {"electrons_per_atom": 4.7, "centre_eV": -2.9, "lower_mark_eV": -7.2, "upper_mark_eV": -0.7}, "V 3d": {"electrons_per_atom": 4.2, "centre_eV": -2.13, "lower_mark_eV": -5.7, "upper_mark_eV": -0.5}, "Cu 3d": {"electrons_per_atom": 9.7, "centre_eV": -4.09, "lower_mark_eV": -5.5, "upper_mark_eV": -2.6}, "Si 3p": {"electrons_per_atom": 2.9, "centre_eV": -4.4, "lower_mark_eV": -8.9, "upper_mark_eV": -1.6}}, "states_at_the_fermi_level_per_eV_per_atom": 0.16, "mean_states_per_eV_per_atom_in_ranges_from_the_fermi_level": {"−1.5 to 0 eV": 0.41, "−0.3 to 0 eV": 0.25, "0 to 0.3 eV": 0.12, "0 to 1.5 eV": 0.38}, "shares_at_the_fermi_level_percent": {"V 3d": 46, "Nb 4d": 33, "Si 3p": 11, "Cu 3d": 4, "the rest": 6}, "states_at_the_fermi_level_per_eV_per_atom_of_its_element": {"Nb 4d": 0.42, "V 3d": 0.59, "Cu 3d": 0.025, "Si 3p": 0.036}}, "ground_state": {"method": "r²SCAN", "program": "our DFT code", "energy_above_hull_meV_per_atom": 22, "magnetic_order": "none"}, "notes_on_the_results": {"notes": ["Within 1.5 eV of the Fermi level the density of states, per eV and atom and averaged over about 0.1 eV, is highest (0.72) at +1.15 eV. It stays above half of that from +0.63 to +1.33 eV. Within 1.5 eV of the Fermi level it is lowest (0.11) at +0.20 eV."]}, "run_times": {"this_property": ["Our DFT code, r²SCAN single point with density of states (8 atoms, 400 k-points, 2,888-point k-mesh for the density of states): 19 s on 16 vCPUs (AMD EPYC)."]}}